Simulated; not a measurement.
{"material": "amorphous SiO₂", "defect": "Pd in place of Si", "method": "These results are calculated by density functional theory, in the hybrid HSE06 unless a key names another functional. The film is modelled by 6 periodic cells, with no surface, which were chosen from 12 for a low energy, a wide gap and few dangling bonds. First the learned potential PET-MAD-S 1.6 quenched them from the melt at about 80 K/ps, with springs to keep hot anions from pairing. r²SCAN then aged each by keeping whichever of over 100 local disturbances lowered it, and r²SCAN+rVV10 relaxed it to zero stress. Plain r²SCAN then relaxed its atoms once more. Each site is a random Si atom of a cell. The film only relaxes about the defect, and isn't melted or annealed with it, so an impurity that was there during growth may be bonded otherwise. Our plane-wave PAW DFT code relaxed each charge at fixed volume and spin, first in r²SCAN (500 eV) from distorted starts and from the neighbouring charges' structures, and then in HSE06 (450 eV) from the best of those, at the k-point (¼, ¼, ¼), with Γ too for the band edges. Spin–orbit coupling and zero-point motion are left out. Charged cells have Kumagai and Oba's correction, and vertical levels that of Gake et al., both in our own code, with the film's dielectric constants from perturbation theory in r²SCAN, at Γ in one to three of its cells.", "known_error": "In our tests, mostly on vacancies, H and main-group guests in oxides and nitrides, a site's thermodynamic level in HSE06 moved by 0.05 eV in VASP at the same structures (root mean square), by 0.2 in a cell four times as large, and by 0.2 with 60% more starts, which moved a mean of six sites by 0.1. Most hardly moved, and a few by 1 eV or more. Those starts moved HSE06's vertical levels by 0.4 eV, and formation energies in both HSE06 and r²SCAN by 0.2, apart from two sites in Si₃N₄. Where we compared them, HSE06's gaps of such cells lay from about 1.5 eV under measured ones (SiO₂ and AlN) to about 1 over (Nb₂O₅), so whether a level near an edge is in a real film's gap isn't settled.", "check_against_measurements": "In HSE06, eleven vertical levels in amorphous oxides were 0.9 eV from measured absorption, photoemission and detrapping energies (root mean square), which misses our bar of 0.6, though an absorption also has the attraction that these leave out. The error in a change was 1.2 eV, against 2.1 for predicting none. HSE06's thermodynamic levels in two silicate glasses failed against redox potentials in melts: under 80% of pairs were in order, and changes were worse than predicting none. A melt compensates each charge and these cells don't, and the errors follow the defect's charge, by about 1 eV for each unit.", "warnings": ["Some of these results are doubtful; see the notes after them."], "definitions": "A level is the Fermi level at which two relaxed charges are equal in energy, whatever barrier lies between them. A vertical level keeps the atoms of its first charge, and has no attraction between electron and hole. Each method's edges are its own highest filled and lowest empty levels of the same cell with nothing added. They can be tail states, and they and the film's own traps can lie on the miscoordinated atoms that a fast quench leaves. U is the level at which a charge gains an electron less that at which it loses one. It is given only at sites where every carrier is on or beside the defect, and the spin on the Pd changes in both steps with no bond between anions made or broken, so its mean needn't be the difference of the mean levels. A carrier counts as spread if under about half of it lies in a sphere of 15 atoms' volume. So small a cell can't hold a shallow, hydrogen-like state. A state with no unpaired electron is spin-restricted. Each method has its own state of each charge, which is the lowest that it found, except that one with a spread carrier has to be 0.7 eV lower to count, and one with a carrier trapped elsewhere 0.5 eV. Charges that weren't tried can be lower, as the film itself can trap further carriers. A bond is any contact within 0.45 Å of the covalent radii's sum that no third atom bridges at over 80°. Formation energies have the Fermi level at the method's own valence edge, and exchange atoms with fcc Pd and Si. They leave out what the glass itself gained, where undoing the defect shows a gain. If the Pd held all the change, its formal valence would be the charge plus 4. An atom's spin or share is that in its Voronoi cell.", "charges_tried": ["+1", "0", "−1", "−2"], "charges_left_out_as_too_large_for_the_cell": ["−3", "−4"], "site": "5 of 6", "place_angstrom": [1.17, 6.89, 5.38], "bonds_of_the_Si_that_was_there_in_r2scan": "O at 1.61, O at 1.61, O at 1.62, O at 1.62 Å", "the_host_cells_atoms_by_number_of_bonds_in_r2scan": {"O": {"2": 72}, "Si": {"4": 36}}, "structure_before_relaxing_made_from_the_r2scan_host": {"lattice_angstrom": [[11.877, -0.06, -0.297], [-0.068, 11.385, -0.465], [-0.317, -0.476, 11.243]], "positions_angstrom": {"O1": [5.76, 6.25, 10.24], "O2": [6.48, -0.36, 7.38], "O3": [9.84, 4.15, 0.96], "O4": [4.8, 6.81, 7.69], "O5": [5.25, 3.54, -0.12], "O6": [11.4, 9.49, 7.95], "O7": [1.22, 1.02, 10.57], "O8": [0.94, 4.47, 8.99], "O9": [3.06, 2.71, 9.34], "O10": [4.76, 6.53, 3.7], "O11": [6.75, 5.13, 1.15], "O12": [8.39, 1.08, 6.36], "O13": [3.46, 5.29, 9.33], "O14": [11.2, 0.19, 5.59], "O15": [4.84, 10.05, 8.8], "O16": [8.43, 9.53, -0.23], "O17": [0.31, 7.93, 6.27], "O18": [10.52, 5.15, 7.31], "O19": [1.69, 4.62, 3.09], "O20": [1.73, 10.85, 5.32], "O21": [11.64, 9.66, 3.37], "O22": [7.74, 4.56, 10.16], "O23": [7.79, 10.16, 4.8], "O24": [3.38, 1.71, 6.04], "O25": [1.14, 8.69, 1.66], "O26": [3.09, -0.08, 7.99], "O27": [7.16, 10.96, 9.42], "O28": [11.54, 10.78, 1.01], "O29": [11.13, 3.67, 3.34], "O30": [5.88, 9.14, 3.41], "O31": [1.48, 3.14, 5.09], "O32": [8.21, 7.13, 0.59], "O33": [2.55, 6.49, 1.58], "O34": [5.38, 1.32, 9.15], "O35": [4.0, 4.14, 4.92], "O36": [0.9, 0.68, 3.74], "O37": [10.39, 8.42, 1.27], "O38": [9.08, 2.22, 2.79], "O39": [0.43, 2.06, 1.6], "O40": [10.5, 5.2, 9.89], "O41": [5.85, 4.47, 8.34], "O42": [8.43, 3.48, 5.41], "O43": [0.14, 6.98, 8.76], "O44": [8.76, 6.06, 5.4], "O45": [2.18, 11.55, 1.0], "O46": [9.72, 10.61, 9.69], "O47": [0.37, 5.49, 5.24], "O48": [2.37, 10.06, 9.78], "O49": [11.27, 2.87, 10.47], "O50": [2.61, 6.65, 6.09], "O51": [4.87, 4.12, 2.52], "O52": [2.78, 4.05, 7.15], "O53": [8.74, 4.79, 3.16], "O54": [9.83, 7.63, 7.18], "O55": [2.08, 3.88, 0.6], "O56": [8.58, 0.67, 0.89], "O57": [3.46, 8.61, 2.96], "O58": [8.94, 10.24, 7.17], "O59": [8.21, 9.15, 2.38], "O60": [2.93, 8.65, 7.65], "O61": [7.23, 0.16, 3.11], "O62": [4.5, 8.36, 5.51], "O63": [6.49, 4.88, 4.53], "O64": [12.04, 5.45, 0.88], "O65": [10.86, 0.6, 8.24], "O66": [10.53, 2.55, 6.63], "O67": [8.22, 3.13, 7.99], "O68": [8.02, 5.79, 7.86], "O69": [1.38, 7.4, 3.87], "O70": [1.12, 1.52, 7.31], "O71": [4.06, 1.26, -0.15], "O72": [6.72, 2.42, 1.75], "Si73": [2.38, 0.64, 6.76], "Si74": [8.08, 4.83, 4.62], "Si75": [5.0, 4.93, 3.92], "Si76": [8.91, 2.57, 6.63], "Si77": [0.38, 11.02, 4.43], "Si78": [1.68, 5.13, 1.58], "Si79": [2.34, -0.01, 11.17], "Si80": [4.96, 5.73, 8.9], "Si81": [11.41, 1.22, 6.86], "Si82": [0.97, 2.71, 0.21], "Si83": [2.16, 7.78, 2.51], "Si84": [0.64, 4.23, 4.26], "Si85": [2.52, 4.12, 8.73], "Si86": [3.27, 9.99, 8.44], "Si87": [7.87, 1.35, 2.16], "Si88": [11.62, 9.34, 1.76], "Si89": [11.41, 7.98, 7.39], "Si90": [5.91, 3.77, 1.33], "Si91": [10.19, 10.55, 8.15], "Si92": [8.62, 11.03, -0.79], "Si93": [7.47, 4.44, 8.57], "Si94": [5.99, -0.18, 8.91], "Si95": [4.7, 8.15, 3.91], "Si96": [9.28, 6.15, 6.92], "Si97": [3.75, 7.59, 6.74], "Si98": [-0.37, 5.43, 8.9], "Si99": [9.73, 3.69, 2.53], "Si100": [0.83, 0.6, 2.14], "Si101": [4.27, 1.99, 10.14], "Si102": [7.25, 6.03, -0.09], "Si103": [7.87, 10.96, 6.2], "Si104": [8.8, 8.56, 1.0], "Si105": [10.65, 4.21, 11.17], "Si106": [7.23, 10.04, 3.3], "Si107": [2.95, 3.27, 5.77], "Pd108": [1.17, 6.89, 5.38]}}, "gap_in_hse06_ev": 7.45, "gap_in_r2scan_ev": 6.3, "levels": [{"charges": "+1/0", "above_valence_edge_in_hse06_ev": 1.62, "below_conduction_edge_in_hse06_ev": 5.83, "above_valence_edge_in_r2scan_ev": 0.51}, {"charges": "0/−1", "above_valence_edge_in_hse06_ev": 2.89, "below_conduction_edge_in_hse06_ev": 4.56, "above_valence_edge_in_r2scan_ev": 2.28}, {"charges": "−1/−2", "above_valence_edge_in_hse06_ev": 4.97, "below_conduction_edge_in_hse06_ev": 2.48, "above_valence_edge_in_r2scan_ev": 4.28}], "vertical_levels": [{"from_charge": "+1", "to_charge": "0", "above_valence_edge_in_hse06_ev": 2.63, "below_conduction_edge_in_hse06_ev": 4.82}, {"from_charge": "0", "to_charge": "+1", "above_valence_edge_in_hse06_ev": -0.05, "below_conduction_edge_in_hse06_ev": 7.5, "notes_on_hse06": ["Here it lies within the valence band."]}, {"from_charge": "0", "to_charge": "−1", "above_valence_edge_in_hse06_ev": 3.98, "below_conduction_edge_in_hse06_ev": 3.47}, {"from_charge": "−1", "to_charge": "0", "above_valence_edge_in_hse06_ev": 1.86, "below_conduction_edge_in_hse06_ev": 5.59}, {"from_charge": "−1", "to_charge": "−2", "above_valence_edge_in_hse06_ev": 6.52, "below_conduction_edge_in_hse06_ev": 0.93}, {"from_charge": "−2", "to_charge": "−1", "above_valence_edge_in_hse06_ev": 3.26, "below_conduction_edge_in_hse06_ev": 4.19}], "u_by_charge_in_hse06_ev": {"−1": 2.08}, "states_in_hse06": [{"charge": "+1", "unpaired_electrons": 1, "carriers": "on or beside the defect", "lowest_of_the_charges_tried_at_fermi_levels": "below 1.62 eV", "formation_energy_in_r2scan_ev": 10.52, "correction_included_in_hse06_ev": 0.54, "bonds_of_the_added_Pd": "O at 1.84, O at 1.89, O at 2.02, O at 2.40 Å", "new_bonds_between_anions": ["O47–O69 at 1.44 Å"], "atoms_with_most_spin": [{"atom": "Pd108", "spin": 0.5}, {"atom": "O17", "spin": 0.23, "from_the_added_atom_angstrom": 1.8, "bonds": "Si at 1.65, Pd at 1.84 Å"}, {"atom": "O50", "spin": 0.2, "from_the_added_atom_angstrom": 1.9, "bonds": "Si at 1.66, Pd at 1.89 Å"}], "other_minima": [{"uncorrected_energy_over_this_in_hse06_ev": 0.75, "unpaired_electrons": 1}, {"uncorrected_energy_over_this_in_hse06_ev": 1.06, "unpaired_electrons": 3}, {"uncorrected_energy_over_this_in_hse06_ev": 1.25, "unpaired_electrons": 3}], "unpaired_electrons_tried_in_either_method": [1, 3, 5], "starts": {"HSE06": 7, "r²SCAN": 25}, "largest_force_ev_per_angstrom": 0.044, "relaxed_positions_of_atoms_that_moved_over_0.15_angstrom": {"O1": [5.79, 6.39, 10.29], "O2": [6.47, -0.35, 7.59], "O4": [4.65, 6.92, 7.81], "O5": [5.02, 3.47, 0.07], "O6": [11.0, 9.36, 8.68], "O7": [1.01, 0.85, 10.35], "O10": [5.05, 6.55, 3.34], "O13": [3.54, 5.29, 9.54], "O14": [11.31, 0.21, 5.45], "O16": [8.89, 9.48, -0.16], "O17": [0.4, 8.88, 6.81], "O18": [10.71, 5.15, 7.27], "O19": [1.81, 4.1, 2.8], "O20": [1.94, 11.08, 5.24], "O21": [12.07, 9.45, 3.56], "O22": [7.81, 4.74, 10.14], "O23": [7.62, 10.13, 4.92], "O24": [3.26, 2.11, 5.89], "O25": [1.02, 8.27, 1.69], "O26": [3.22, 0.22, 7.9], "O27": [7.02, 10.66, 9.68], "O28": [11.49, 10.48, 1.18], "O30": [5.71, 9.29, 3.36], "O31": [1.36, 3.9, 5.27], "O32": [8.13, 7.19, 0.75], "O33": [2.63, 6.15, 1.42], "O34": [5.49, 1.31, 9.42], "O35": [3.94, 4.57, 4.91], "O36": [0.97, 0.61, 3.58], "O37": [10.3, 8.25, 1.78], "O39": [0.24, 1.79, 1.4], "O41": [5.91, 4.67, 8.35], "O44": [8.98, 5.98, 5.34], "O45": [1.99, 11.29, 0.73], "O46": [9.53, 11.12, 9.74], "O47": [0.37, 6.05, 3.8], "O48": [2.21, 10.04, 9.43], "O49": [11.08, 2.76, 10.36], "O50": [2.37, 6.8, 6.26], "O51": [5.04, 4.02, 2.68], "O52": [2.94, 4.32, 7.26], "O54": [10.02, 7.62, 7.03], "O55": [1.99, 3.56, 0.32], "O56": [8.49, 0.48, 1.14], "O57": [3.34, 8.36, 2.95], "O59": [8.07, 9.32, 2.39], "O60": [3.1, 8.99, 7.22], "O61": [7.14, 0.31, 3.34], "O62": [4.57, 8.02, 5.37], "O63": [6.52, 5.01, 4.72], "O64": [12.12, 5.23, 0.78], "O65": [11.02, 0.38, 8.09], "O68": [8.19, 5.83, 7.79], "O69": [1.6, 6.78, 3.82], "O70": [1.09, 1.67, 7.2], "O71": [3.84, 1.18, -0.25], "Si73": [2.45, 0.94, 6.68], "Si75": [5.13, 5.04, 3.92], "Si77": [0.57, 11.06, 4.39], "Si78": [1.74, 4.78, 1.34], "Si79": [2.15, -0.13, 10.94], "Si82": [0.76, 2.5, 0.02], "Si83": [2.21, 7.42, 2.32], "Si84": [0.68, 4.37, 3.92], "Si86": [3.28, 10.19, 8.22], "Si88": [11.65, 9.08, 1.96], "Si89": [11.38, 8.15, 7.72], "Si91": [10.07, 10.63, 8.31], "Si92": [8.63, 11.0, -0.63], "Si94": [5.99, -0.21, 9.12], "Si95": [4.74, 8.08, 3.77], "Si96": [9.46, 6.13, 6.86], "Si100": [0.74, 0.39, 2.01], "Si104": [8.82, 8.57, 1.18], "Si106": [7.11, 10.14, 3.39], "Si107": [2.9, 3.71, 5.79], "Pd108": [1.13, 7.93, 5.4]}}, {"charge": "0", "unpaired_electrons": 0, "carriers": "on or beside the defect", "lowest_of_the_charges_tried_at_fermi_levels": "above 1.62 eV and below 2.89 eV", "formation_energy_in_r2scan_ev": 11.03, "bonds_of_the_added_Pd": "O at 1.89, O at 1.89, O at 1.91, O at 1.91 Å", "other_minima": [{"uncorrected_energy_over_this_in_hse06_ev": 0.36, "unpaired_electrons": 2}, {"uncorrected_energy_over_this_in_hse06_ev": 1.07, "unpaired_electrons": 4}], "unpaired_electrons_tried_in_either_method": [0, 2, 4], "starts": {"HSE06": 3, "r²SCAN": 24}, "largest_force_ev_per_angstrom": 0.056, "relaxed_positions_of_atoms_that_moved_over_0.15_angstrom": {"O4": [4.64, 6.82, 7.64], "O6": [11.14, 9.38, 8.57], "O10": [5.05, 6.6, 3.55], "O16": [8.82, 9.57, -0.19], "O17": [0.19, 8.48, 6.59], "O19": [1.68, 4.47, 2.94], "O20": [1.87, 10.93, 5.27], "O21": [11.94, 9.46, 3.47], "O24": [3.29, 1.94, 5.86], "O25": [1.16, 8.43, 1.66], "O26": [3.18, 0.09, 7.89], "O27": [7.06, 10.74, 9.56], "O28": [11.55, 10.55, 1.1], "O29": [11.12, 3.84, 3.35], "O30": [5.87, 9.29, 3.51], "O31": [1.38, 3.7, 5.28], "O33": [2.69, 6.3, 1.3], "O35": [3.96, 4.41, 4.92], "O37": [10.38, 8.26, 1.55], "O39": [0.32, 1.87, 1.52], "O45": [2.11, 11.41, 0.87], "O46": [9.61, 11.1, 9.76], "O47": [0.04, 6.0, 4.73], "O48": [2.3, 10.08, 9.59], "O50": [2.34, 6.62, 6.25], "O52": [2.97, 4.13, 7.25], "O55": [2.03, 3.7, 0.51], "O56": [8.41, 0.65, 1.01], "O57": [3.66, 8.55, 2.58], "O60": [2.91, 8.81, 7.43], "O61": [7.26, 0.29, 3.31], "O62": [4.28, 8.26, 5.33], "O65": [11.1, 0.44, 8.18], "O69": [2.06, 6.93, 3.71], "O70": [1.14, 1.61, 7.18], "O72": [6.77, 2.53, 1.87], "Si73": [2.44, 0.8, 6.65], "Si78": [1.72, 5.01, 1.43], "Si82": [0.87, 2.59, 0.17], "Si83": [2.39, 7.58, 2.28], "Si84": [0.63, 4.56, 4.15], "Si86": [3.26, 10.1, 8.28], "Si88": [11.71, 9.12, 1.84], "Si89": [11.32, 8.06, 7.68], "Si91": [10.17, 10.64, 8.32], "Si97": [3.61, 7.59, 6.65], "Si100": [0.79, 0.45, 2.08], "Si107": [2.92, 3.54, 5.78], "Pd108": [1.04, 7.54, 5.19]}}, {"charge": "−1", "unpaired_electrons": 1, "carriers": "on or beside the defect", "lowest_of_the_charges_tried_at_fermi_levels": "above 2.89 eV and below 4.97 eV", "formation_energy_in_r2scan_ev": 13.3, "correction_included_in_hse06_ev": 0.28, "bonds_of_the_added_Pd": "O at 1.91, O at 1.93, O at 1.99, O at 2.02 Å", "atoms_with_most_spin": [{"atom": "Pd108", "spin": 0.59}, {"atom": "O47", "spin": 0.23, "from_the_added_atom_angstrom": 2.0, "bonds": "Si at 1.61, Pd at 2.02 Å"}, {"atom": "O50", "spin": 0.1, "from_the_added_atom_angstrom": 2.0, "bonds": "Si at 1.59, Pd at 1.99 Å"}], "other_minima": [{"uncorrected_energy_over_this_in_hse06_ev": 0.49, "unpaired_electrons": 3}], "unpaired_electrons_tried_in_either_method": [1, 3], "starts": {"HSE06": 2, "r²SCAN": 21}, "largest_force_ev_per_angstrom": 0.028, "relaxed_positions_of_atoms_that_moved_over_0.15_angstrom": {"O6": [11.13, 9.34, 8.58], "O7": [1.18, 0.92, 10.47], "O10": [5.11, 6.54, 3.55], "O16": [8.79, 9.54, -0.23], "O17": [0.2, 8.4, 6.63], "O19": [1.62, 4.38, 2.91], "O21": [11.86, 9.51, 3.46], "O24": [3.27, 1.92, 5.8], "O25": [1.17, 8.36, 1.77], "O26": [3.21, 0.11, 7.87], "O27": [7.09, 10.8, 9.54], "O28": [11.62, 10.5, 1.04], "O31": [1.36, 3.71, 5.27], "O33": [2.68, 6.25, 1.32], "O35": [3.97, 4.36, 4.89], "O37": [10.4, 8.26, 1.5], "O39": [0.33, 1.81, 1.48], "O40": [10.44, 5.04, 9.79], "O42": [8.57, 3.53, 5.47], "O43": [0.09, 6.91, 8.89], "O45": [2.17, 11.41, 0.86], "O46": [9.63, 11.08, 9.75], "O47": [-0.1, 5.91, 4.59], "O48": [2.35, 10.08, 9.57], "O49": [11.18, 2.73, 10.44], "O50": [2.51, 6.57, 6.35], "O52": [2.99, 4.07, 7.23], "O54": [9.77, 7.6, 7.32], "O55": [2.03, 3.67, 0.49], "O56": [8.42, 0.59, 1.03], "O57": [3.67, 8.48, 2.63], "O59": [8.21, 9.3, 2.35], "O60": [3.0, 8.84, 7.4], "O61": [7.19, 0.26, 3.29], "O62": [4.44, 8.22, 5.37], "O63": [6.52, 4.73, 4.59], "O64": [12.09, 5.37, 0.71], "O65": [11.14, 0.39, 8.17], "O66": [10.51, 2.46, 6.8], "O69": [2.15, 6.79, 3.77], "O70": [1.15, 1.62, 7.2], "Si73": [2.44, 0.8, 6.64], "Si78": [1.7, 4.96, 1.43], "Si82": [0.88, 2.55, 0.14], "Si83": [2.41, 7.49, 2.37], "Si84": [0.54, 4.52, 4.12], "Si86": [3.3, 10.12, 8.25], "Si88": [11.72, 9.1, 1.86], "Si89": [11.31, 8.02, 7.67], "Si91": [10.19, 10.61, 8.32], "Si100": [0.84, 0.41, 2.06], "Si107": [2.88, 3.53, 5.74], "Pd108": [1.09, 7.41, 5.24]}}, {"charge": "−2", "unpaired_electrons": 2, "carriers": "on or beside the defect", "lowest_of_the_charges_tried_at_fermi_levels": "above 4.97 eV", "formation_energy_in_r2scan_ev": 17.59, "correction_included_in_hse06_ev": 1.31, "bonds_of_the_added_Pd": "O at 2.07, O at 2.08, O at 2.16, O at 2.21 Å", "atoms_with_most_spin": [{"atom": "Pd108", "spin": 1.48}, {"atom": "O47", "spin": 0.15, "from_the_added_atom_angstrom": 2.1, "bonds": "Si at 1.57, Pd at 2.08 Å"}, {"atom": "O17", "spin": 0.12, "from_the_added_atom_angstrom": 2.1, "bonds": "Si at 1.56, Pd at 2.07 Å"}, {"atom": "O50", "spin": 0.12, "from_the_added_atom_angstrom": 2.2, "bonds": "Si at 1.57, Pd at 2.16 Å"}], "other_minima": [{"uncorrected_energy_over_this_in_hse06_ev": 0.11, "unpaired_electrons": 0}], "unpaired_electrons_tried_in_either_method": [0, 2], "starts": {"HSE06": 2, "r²SCAN": 21}, "largest_force_ev_per_angstrom": 0.024, "relaxed_positions_of_atoms_that_moved_over_0.15_angstrom": {"O5": [5.31, 3.45, -0.02], "O6": [10.87, 9.22, 8.76], "O10": [5.06, 6.55, 3.73], "O16": [8.83, 9.64, -0.11], "O17": [0.33, 8.74, 6.83], "O19": [1.69, 4.8, 3.13], "O20": [1.85, 11.01, 5.24], "O21": [11.9, 9.62, 3.45], "O24": [3.37, 1.89, 6.01], "O25": [1.44, 8.87, 1.21], "O27": [7.03, 10.58, 9.49], "O28": [11.54, 10.48, 1.15], "O29": [11.26, 3.57, 3.2], "O31": [1.44, 3.46, 5.18], "O33": [2.6, 6.36, 1.31], "O34": [5.46, 1.24, 9.28], "O37": [10.49, 8.22, 1.47], "O39": [0.17, 1.78, 1.43], "O42": [8.6, 3.42, 5.46], "O46": [9.5, 11.18, 9.71], "O47": [-0.09, 5.69, 5.02], "O48": [2.25, 10.08, 9.64], "O50": [2.64, 6.65, 5.88], "O52": [2.89, 4.14, 7.25], "O55": [1.98, 3.68, 0.74], "O56": [8.18, 0.74, 0.88], "O57": [3.42, 8.35, 2.95], "O63": [6.57, 4.67, 4.53], "O65": [11.18, 0.21, 8.18], "O66": [10.46, 2.35, 6.93], "O69": [0.82, 7.54, 2.98], "O72": [6.73, 2.57, 2.01], "Si82": [0.86, 2.59, 0.21], "Si83": [2.18, 7.73, 2.11], "Si84": [0.56, 4.48, 4.27], "Si88": [11.91, 8.96, 1.88], "Si89": [11.34, 8.09, 7.68], "Si91": [10.09, 10.55, 8.34], "Si94": [5.94, -0.29, 8.99], "Si100": [0.72, 0.4, 2.07], "Si104": [8.97, 8.59, 1.1], "Si107": [2.92, 3.46, 5.8], "Pd108": [0.8, 7.56, 5.19]}}], "notes_on_the_results": {"warnings": ["HSE06 often shares a hole between two O in silica, as at five of our six sites of Al there, where spin resonance finds it on one."]}}